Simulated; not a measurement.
{"formula": "YZnPO", "space_group": "R-3m", "property": "point defect", "of": {"defect": "S on P's site"}, "method": {"name": "HSE06 supercell at one k-point, with the atoms held where r²SCAN left them after a search in PBEsol, and corrected for its size", "program": "VASP 6.6.1, with our DFT code for the band gap and the permittivities, and pydefect 0.10.1 for the correction", "known_error": "Twenty donors' levels were 0.13 eV from measured ones on average, but the eight deeper than 0.1 eV were 0.3 off and the worst 1.2."}, "notes": ["Charges from +1 to −1 were calculated, in a supercell of 56 atoms whose images lie 10.3 Å apart. There, at one mean-value k-point, away from Γ, VASP relaxed eleven defect structures with PBEsol, and then, with r²SCAN, the best at each charge that the defect held. A relaxation stops, often at its first step in the second functional, once it is predicted to gain under 4 meV more in the first or 8 meV in the second, and that gain is counted. One that runs out of steps may have up to 50 meV left. The size correction (after Kumagai and Oba) uses a static permittivity of 16 to 21 by axis.", "Only the nearest neighbours are listed, so longer bonds may be left out.", "The remaining notes are on the crystal's structure and ground state.", "The gap in r²SCAN is typically 20 to 30% too narrow, by our tests."], "caution": "The crystal's structure or ground state is in some doubt; see the notes after the results.", "structure": {"cell": {"a": 3.875, "c": 30.299}, "sites": [["Y", "6c", 0, 0, 0.1203], ["Zn", "6c", 0, 0, 0.3037], ["P", "6c", 0, 0, 0.3877], ["O", "6c", 0, 0, 0.1945]], "relaxed_in": "r²SCAN", "starting_structure": "a calculated one from the Materials Project"}, "values": {"host_band_gap_eV": 2.04, "stable_charges": [1, -1], "further_charges_may_be_stable": true, "transition_levels": [{"charges": "+1/-1", "above_valence_band_eV": 1.77, "below_conduction_band_eV": 0.27}]}, "ground_state": {"method": "r²SCAN", "program": "our DFT code", "energy_above_hull_meV_per_atom": 0, "magnetic_order": "none"}, "notes_on_the_results": {"notes": ["VASP then ran HSE06 on three of the defect's structures and on the perfect cell, with the atoms held. Those are the states that were stable in r²SCAN or might become so, and the hybrid hasn't tested any other charge. The valence-band top is the perfect cell's highest level, moved by r²SCAN's step from its k-point to the true top, and the gap of 2.0 eV is HSE06's by our DFT code.", "As the Fermi level rises through the gap, the defect's charge goes from +1 to −1. (+1/−1) lies 1.77 eV above the valence-band top and 0.27 eV below the conduction-band bottom. It takes more than one electron at once, but there the charge 0 lies 0.07 eV higher, so near that a negative U isn't shown.", "Counting from the valence-band top, the study from r²SCAN's energies, in the same gap, has (+1/−1) at 1.79 eV.", "At a charge of +1, it has 4 Zn at 2.44 to 2.70 Å and 3 Y at 3.03 Å, where P had 4 Zn at 2.36 to 2.54 Å and 3 Y at 3.00 Å. At a charge of −1, it has 3 Zn at 2.53 Å, 3 Y at 2.65 Å and 3 O at 2.98 to 3.02 Å, where P had 4 Zn at 2.36 to 2.54 Å and 3 Y at 3.00 Å (of which 1 Zn is now 3.25 Å away), and lies 0.7 Å off the site.", "The remaining notes are on the crystal's structure and ground state.", "Learned potentials relaxed some other structures of this formula and put them higher, and DFT didn't calculate them, so one may still be lower."]}, "run_times": {"this_property": ["Our DFT code, r²SCAN single point (8 atoms, 100 k-points): 6 s on 4 vCPUs (AMD EPYC).", "Our DFT code, HSE06 single point with band energies (8 atoms, 100 k-points, bands at 2 k-points): 32 s on 16 vCPUs (AMD EPYC).", "Our DFT code, r²SCAN single point with band energies (8 atoms, 169 k-points, bands at 4 k-points): 7 s on 4 vCPUs (AMD EPYC).", "Our DFT code, r²SCAN DFPT Γ-point phonons, permittivity and Born charges with their ground state (8 atoms, 121 k-points, further k-points of its own for the field's response): 25 s on 16 vCPUs (AMD EPYC).", "pydefect, finite-size charge corrections, 12 runs: 2 to 3 s each on 4 vCPUs (AMD EPYC), summing to 33 s.", "Its runs, timed or not, include those on the perfect crystal, and the semilocal search for the defect's structures."]}}